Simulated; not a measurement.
{"formula": "V3FeGa2", "space_group": "Cmmm", "property": "relaxed structure and formation energy", "method": {"name": "r²SCAN", "program": "dft", "known_error": "On magnetic metals in our tests, it missed measured formation enthalpies by 0.08 eV per atom and volumes by 2% on average. Its competing phases and elements may have used any of our builds. Put on one zero, their energies agreed within 0.13 meV per atom in nine of ten, but about one magnetic run in fifty ended in another state."}, "notes": ["A learned potential took the relaxation's first steps, and DFT finished it. No distortion of lower symmetry was looked for, except any that an order of spins or orbitals brings, so the crystal may be unstable against one.", "The hull is built from a list of measured and predicted phases of these elements, in the same method. Most of those were relaxed by a learned potential and then loosely by DFT, which in a few left the potential's cell as it was.", "In our tests the cohesive energies of 22 transition metals missed by 0.4 eV per atom on average, and a compound carries its elements' errors in proportion.", "The states at the Fermi level are averaged over about 0.1 eV.", "A label such as V1 counts that element's sites, in the structure's order.", "The formation energy is relative to bcc V, ferromagnetic bcc Fe and α-Ga.", "Our list of phases has no other structure of this formula, so none was compared.", "r²SCAN puts the magnetic metals Cr, Fe and Co too low in energy beside many of their compounds, so one that has been made can seem unstable, most of all where that element is among its competing phases. In our tests, the formation energies of CoSb, Co₂P, Zr₂Co, HfCo₂, FeGe, FeSi and Cr₃Si lay about 0.1 to 0.2 eV per atom above measured ones, but those of Pt's alloys with Cr or Fe (CrPt₃, FePt, FePt₃ and Fe₃Pt) lay about as far below.", "r²SCAN can give a metal moments that are too large, or that the real one lacks, and can choose the wrong order."], "structure": {"cell": {"a": 3.975, "b": 10.277, "c": 8.042}, "sites": [["V", "4k", 0, 0, 0.2463], ["V", "8n", 0, 0.3298, 0.2496], ["Fe", "4i", 0, 0.1668, 0], ["Ga", "2b", 0.5, 0, 0], ["Ga", "2c", 0.5, 0, 0.5], ["Ga", "4j", 0, 0.1655, 0.5]], "relaxed_in": "r²SCAN", "before_relaxation": {"source": "a calculated one from the Alexandria database", "space_group": "Cmmm", "cell": {"a": 3.699, "b": 11.332, "c": 7.559}, "sites": [["V", "4k", 0, 0, 0.2392], ["V", "8n", 0, 0.33, 0.2311], ["Fe", "4i", 0, 0.1665, 0], ["Ga", "2b", 0.5, 0, 0], ["Ga", "2c", 0.5, 0, 0.5], ["Ga", "4j", 0, 0.1666, 0.5]]}}, "values": {"formation_energy_eV_per_atom": -0.196, "energy_above_hull_meV_per_atom": 59, "cohesive_energy_eV_per_atom": 4.26, "band_gap_eV": 0.0, "states_at_fermi_level_per_eV_per_atom": 0.43, "unenhanced_sommerfeld_coefficient_mJ_per_K2_per_mol_of_atoms": 1.0, "density_g_per_cm3": 7.04, "volume_Å3_per_atom": 13.69, "magnetic_order": "antiferromagnetic", "kind_of_order_is_decided_in_this_method": true, "net_moment_μB_per_formula_unit": 0.0, "dimensions_of_bonding": 3, "is_polar": false, "nearest_neighbours_Å": {"V–V": 2.58, "V–Fe": 2.61, "Ga–Ga": 2.62, "Fe–Ga": 2.63}, "neighbours": {"V1": "2 Fe at 2.62 Å, 4 V at 2.65 Å and 6 Ga (2 at 2.66, 2 at 2.81 and 2 at 2.85 Å) [cuboctahedron]", "V2": "4 V (2 at 2.58 and 2 at 2.65 Å), 3 Fe (1 at 2.61 and 2 at 2.83 Å) and 5 Ga at 2.63 to 2.83 Å [cuboctahedron]", "Fe": "8 V (2 at 2.61, 2 at 2.62 and 4 at 2.83 Å), 2 Fe at 2.62 Å and 2 Ga at 2.63 Å [cuboctahedron]", "Ga1": "4 Fe at 2.63 Å and 8 V (4 at 2.66 and 4 at 2.81 Å) [cuboctahedron]", "Ga2": "4 Ga at 2.62 Å and 8 V (4 at 2.67 and 4 at 2.85 Å) [cuboctahedron]", "Ga3": "4 Ga (2 at 2.62 and 2 at 2.64 Å) and 8 V (2 at 2.63, 2 at 2.66 and 4 at 2.83 Å) [cuboctahedron]"}, "lowest_mixture_of_other_formulas": [{"formula": "VGa", "space_group": "P4/mmm", "share_of_atoms": 0.556, "formation_energy_eV_per_atom": -0.301, "structure_is_by_analogy": true}, {"formula": "VFe3", "space_group": "Immm", "share_of_atoms": 0.222, "formation_energy_eV_per_atom": -0.115, "structure_is_from": "our own calculations"}, {"formula": "V3Ga", "space_group": "Fm-3m", "share_of_atoms": 0.222, "formation_energy_eV_per_atom": -0.278, "structure_is_from": "our own calculations"}], "energy_above_that_mixture_meV_per_atom": 59}, "run_times": {"relaxation_and_ground_state": ["The learned potential PET-OMat, first guess at the structure, which DFT may not use (12 atoms): 11 s on 4 vCPUs (AMD EPYC).", "r²SCAN single point, 2 runs (12 atoms): 16 s (72 k-points, spin-polarised) and 21 s (288 k-points, light settings) on 4 vCPUs.", "r²SCAN single point, 79 runs (spin-polarised): from 8 s to 52 s (both of those: 12 atoms, 288 k-points, light settings) on 16 vCPUs, summing to 28 min.", "r²SCAN relaxation, 9 runs (spin-polarised): from 10 s (12 atoms, 240 k-points, 2 steps) to 91 s (12 atoms, 240 k-points, 13 steps) on 16 vCPUs, summing to 6.1 min.", "r²SCAN single point, 3 runs (spin-polarised): from 21 s (12 atoms, 288 k-points, light settings) to 4.5 min (24 atoms, 40 k-points) on 16 vCPUs, summing to 5.2 min.", "r²SCAN single point (12 atoms, 72 k-points, spin-polarised): 38 s on 4 vCPUs (AMD EPYC).", "r²SCAN single point, with its SCF unconverged (24 atoms, 40 k-points, spin-polarised): 3.3 min on 4 vCPUs (AMD EPYC).", "r²SCAN single point with band energies (24 atoms, 320 k-points, bands at 123 k-points, spin-polarised): 44 s on 16 vCPUs (AMD EPYC).", "Together these used 11 vCPU-hours."]}}